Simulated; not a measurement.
{"material": "amorphous Ga₅₂Zn₂₇Sn₁₆In₅ oxide", "family": "amorphous oxide semiconductors", "design": {"base": "Ga", "second": "Zn", "second_percent": 27, "third": "In", "third_percent": 5, "fourth": "Sn", "fourth_percent": 16}, "nominal_atomic_percent": {"Ga": 21.27, "In": 2.04, "O": 59.1, "Sn": 6.54, "Zn": 11.04}, "method": "One cell of this glass, which learned potentials quenched from the melt and DFT then relaxed. One cell's values scatter about the glass's. Springs kept the hot anions from pairing. So fast a quench leaves more disorder than a real glass has, and the composition may really crystallise or unmix. VASP then calculated the cells in r²SCAN+rVV10 at one k-point, without spin. A cell counts as relaxed if no force is over 0.15 eV/Å. A learned potential proposes how the ions follow a strain or a field, and directions in which it slides are pinned. That can leave one cell's modulus a fifth too high. The moduli are Voigt's averages, an upper bound. Neighbours are counted within 1.32 times the cation's usual distance to its three nearest anions, and their means are over the cations. The mean bond length averages each kind of bond's median. The formation energy is from the elements' crystals and molecules, whose runs had their own cutoff and k-meshes, with no correction. The electrons' responses are plain r²SCAN's. The spectrum is of independent electrons on a finer mesh, with the empty bands raised by HSE06's shift. Tauc's line is fitted where α is 30,000 to 200,000 per cm, and no gap is given where it ends well below the cells' lowest transitions. The index is at 633 nm, from ε∞ in a finite field, with that spectrum's dispersion.", "check_against_measurements": {"summary": "Against measurements on dense films and bulk glasses of oxides and oxynitrides, this method's mean error, and its root-mean-square error in a change, were: density 1% low and 5% (45 cases); Young's modulus 18% low and 21% (29 cases); index 1% high and 3% (34 cases); dielectric constant κ 3% low and 37% (76 cases); Tauc gap 13% low and 23% (31 cases, and 1 with no value). Over amorphous materials of all sorts, they were 1% high and 2% for 50 bond lengths, and 1% high and 13% for 53 coordination numbers. No formation energy or thermal conductivity was compared.", "properties": {"density": {"bar": "met", "least_change_taken_as_resolved": "12%"}, "Young's modulus": {"bar": "missed, with an error in a change of 21% (23% among films), against a bar of 11% and 64% for predicting no change", "least_change_taken_as_resolved": "26%"}, "refractive index": {"bar": "missed, with an error in a change of 4.1% among films, against a bar of 3.5% and 19% for predicting no change", "least_change_taken_as_resolved": "7%"}, "dielectric constant κ": {"bar": "missed, with an error in a change of 37% (45% among films), against a bar of 15% and 90% for predicting no change", "least_change_taken_as_resolved": "57%"}, "mean bond length": {"bar": "missed, with an error in a change of 2.7% among films, against a bar of 2% and 22% for predicting no change", "least_change_taken_as_resolved": "4%"}, "mean coordination number": {"bar": "missed, with an error in a change of 13% (15% among films), against a bar of 10% and 69% for predicting no change", "least_change_taken_as_resolved": "17%"}}}, "atoms_in_the_cell": {"Ga": 22, "In": 2, "O": 59, "Sn": 6, "Zn": 11}, "density_g_per_cm3": 5.689, "youngs_modulus_gpa": 112.204, "mean_coordination": 4.78, "mean_bond_length_angstrom": 1.969, "formation_energy_ev_per_atom": -1.853, "bulk_modulus_gpa": 88.836, "shear_modulus_gpa": 43.507, "failures": [], "structure_from_the_learned_potential": {"cubic_cell_side_angstrom": 10.666, "positions_angstrom": {"Ga": [[9.759, 9.557, 7.78], [7.388, 7.906, 0.054], [4.515, 6.759, 1.191], [6.565, 9.074, 2.554], [7.164, 2.294, 10.253], [10.009, 2.516, 1.103], [1.466, 4.869, 0.918], [6.884, 8.009, 7.694], [10.441, 1.655, 8.83], [7.575, 8.667, 5.109], [9.08, 7.373, 2.652], [4.152, 0.613, 1.744], [4.189, 9.172, 6.613], [8.151, 5.253, 8.565], [6.302, 4.774, 6.511], [0.259, 8.488, 5.168], [2.11, 3.317, 7.383], [5.437, 6.166, 4.133], [2.851, 6.938, 9.077], [5.168, 3.543, 2.048], [8.607, 4.959, 0.739], [2.417, 2.07, 10.495]], "In": [[4.437, 4.303, 9.493], [10.261, 5.124, 6.194]], "O": [[9.717, 8.913, 9.501], [1.734, 4.304, 5.795], [7.016, 5.257, 4.843], [5.943, 8.735, 6.296], [0.386, 3.297, 8.115], [9.249, 7.913, 4.404], [3.837, 0.748, 10.634], [1.55, 1.764, 4.081], [4.338, 10.435, 8.046], [9.443, 0.764, 7.574], [9.804, 5.935, 8.012], [3.239, 9.964, 5.256], [5.006, 5.397, 2.402], [8.088, 4.051, 7.041], [9.957, 4.324, 4.348], [6.953, 0.607, 0.443], [1.369, 8.426, 3.704], [9.273, 1.653, 10.269], [0.124, 9.902, 1.128], [7.946, 3.957, 9.873], [1.714, 4.936, 2.704], [8.218, 5.776, 2.393], [9.567, 1.131, 2.405], [5.617, 3.279, 0.272], [4.0, 2.218, 2.607], [4.626, 5.192, 5.594], [5.863, 7.99, 1.111], [5.132, 1.565, 5.545], [1.377, 6.303, 10.249], [2.622, 5.256, 8.031], [8.515, 3.374, 1.776], [0.022, 10.396, 4.477], [8.425, 8.643, 6.823], [5.343, 3.717, 7.687], [8.258, 6.407, 10.247], [3.084, 7.63, 1.868], [3.323, 2.625, 8.764], [2.691, 1.754, 6.52], [5.031, 10.046, 2.824], [2.208, 8.592, 9.714], [10.572, 7.08, 1.601], [3.837, 7.246, 4.531], [4.324, 6.302, 10.074], [0.631, 9.412, 6.784], [3.451, 7.63, 7.375], [1.358, 0.947, 9.373], [6.4, 2.987, 3.269], [10.449, 4.305, 0.327], [6.718, 6.195, 7.77], [6.545, 1.494, 8.475], [2.812, 3.87, 0.211], [8.209, 8.762, 1.581], [6.72, 8.828, 9.29], [6.537, 7.708, 3.833], [7.445, 10.204, 4.015], [2.626, 10.419, 2.362], [8.149, 2.171, 5.042], [1.14, 2.028, 1.277], [0.932, 6.757, 5.736]], "Sn": [[4.691, 1.761, 7.457], [8.098, 3.956, 3.712], [0.805, 0.432, 2.645], [0.498, 8.265, 0.066], [3.316, 8.902, 3.495], [2.861, 6.104, 6.073]], "Zn": [[8.042, 2.1, 7.042], [8.89, 10.606, 0.801], [3.476, 1.789, 4.532], [2.763, 10.313, 9.229], [5.923, 10.564, 9.584], [9.084, 0.704, 4.29], [0.356, 5.006, 9.141], [1.463, 0.34, 5.81], [1.483, 6.767, 2.879], [1.138, 3.616, 3.974], [6.481, 1.295, 4.252]]}}, "structure_relaxed_by_dft": {"cubic_cell_side_angstrom": 10.65, "positions_angstrom": {"Ga": [[9.738, 9.539, 7.793], [7.399, 7.924, 0.039], [4.514, 6.771, 1.171], [6.565, 9.088, 2.54], [7.167, 2.274, 10.254], [10.002, 2.503, 1.107], [1.482, 4.858, 0.93], [6.859, 8.006, 7.684], [10.416, 1.661, 8.813], [7.557, 8.658, 5.101], [9.058, 7.352, 2.662], [4.162, 0.621, 1.738], [4.171, 9.165, 6.58], [8.14, 5.26, 8.553], [6.295, 4.773, 6.494], [0.256, 8.481, 5.177], [2.114, 3.323, 7.376], [5.438, 6.163, 4.113], [2.85, 6.928, 9.052], [5.14, 3.549, 2.046], [8.599, 4.943, 0.735], [2.433, 2.064, 10.481]], "In": [[4.454, 4.302, 9.475], [10.238, 5.111, 6.176]], "O": [[9.678, 8.892, 9.523], [1.733, 4.298, 5.774], [7.022, 5.27, 4.835], [5.932, 8.724, 6.267], [0.379, 3.298, 8.098], [9.234, 7.883, 4.418], [3.861, 0.729, 10.599], [1.55, 1.74, 4.082], [4.322, 10.414, 8.025], [9.417, 0.759, 7.558], [9.8, 5.944, 7.991], [3.214, 9.97, 5.226], [4.998, 5.405, 2.387], [8.09, 4.057, 7.025], [9.948, 4.313, 4.329], [6.926, 0.589, 0.485], [1.363, 8.431, 3.696], [9.245, 1.634, 10.261], [0.139, 9.876, 1.132], [7.946, 3.943, 9.849], [1.728, 4.926, 2.72], [8.191, 5.757, 2.388], [9.565, 1.122, 2.404], [5.621, 3.272, 0.273], [3.974, 2.221, 2.615], [4.612, 5.177, 5.568], [5.853, 8.018, 1.089], [5.139, 1.521, 5.547], [1.389, 6.283, 10.242], [2.625, 5.241, 8.013], [8.492, 3.351, 1.773], [0.009, 10.374, 4.49], [8.414, 8.632, 6.824], [5.333, 3.703, 7.658], [8.244, 6.399, 10.229], [3.06, 7.614, 1.856], [3.33, 2.619, 8.759], [2.691, 1.753, 6.512], [5.021, 10.043, 2.839], [2.187, 8.58, 9.681], [10.559, 7.049, 1.611], [3.841, 7.257, 4.525], [4.335, 6.304, 10.039], [0.645, 9.395, 6.809], [3.437, 7.619, 7.345], [1.35, 0.947, 9.364], [6.372, 2.997, 3.276], [10.444, 4.29, 0.33], [6.681, 6.187, 7.768], [6.538, 1.485, 8.478], [2.846, 3.867, 0.233], [8.217, 8.749, 1.583], [6.7, 8.846, 9.271], [6.535, 7.701, 3.805], [7.44, 10.199, 3.998], [2.625, 10.4, 2.325], [8.136, 2.186, 5.036], [1.156, 2.019, 1.28], [0.932, 6.749, 5.728]], "Sn": [[4.691, 1.75, 7.451], [8.083, 3.955, 3.701], [0.807, 0.413, 2.651], [0.505, 8.238, 0.083], [3.31, 8.895, 3.473], [2.857, 6.095, 6.046]], "Zn": [[8.015, 2.102, 7.035], [8.885, 10.57, 0.793], [3.477, 1.747, 4.537], [2.74, 10.292, 9.186], [5.859, 10.554, 9.607], [9.07, 0.716, 4.289], [0.354, 5.002, 9.13], [1.442, 0.35, 5.824], [1.47, 6.752, 2.906], [1.141, 3.59, 3.968], [6.469, 1.295, 4.234]]}}, "run_times": ["melt and quench on the learned potential PET-MAD-S 1.6 (with VASP's single points, to correct its pressure), 6 runs (98 to 103 atoms): 1,892 to 3,984 s each on 16 vCPUs (AMD EPYC, Intel Xeon).", "r²SCAN+rVV10 relaxation in VASP, 6 runs (98 to 103 atoms): 971 to 4,766 s each on 16 vCPUs (AMD EPYC, Intel Xeon).", "r²SCAN response to a field in VASP, 4 runs (98 to 103 atoms): 2,582 to 3,256 s each on 16 vCPUs (AMD EPYC).", "r²SCAN+rVV10 force constants in VASP, 4 runs (98 to 103 atoms): 1,568 to 2,178 s each on 16 vCPUs (AMD EPYC, Intel Xeon).", "r²SCAN+rVV10 elastic constants in VASP, 5 runs (98 to 103 atoms): 2,675 to 3,911 s each on 16 vCPUs (AMD EPYC, Intel Xeon).", "HSE06 levels in VASP, 4 runs (98 to 103 atoms): 287 to 461 s each on 16 vCPUs (AMD EPYC, Intel Xeon).", "r²SCAN optical spectrum in VASP, 4 runs (98 to 103 atoms): 1,800 to 7,008 s each on 16 vCPUs (AMD EPYC, Intel Xeon).", "r²SCAN+rVV10 elastic constants in VASP, with no result: 3,297 s on 16 vCPUs (Intel Xeon)."]}